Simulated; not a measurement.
{"formula": "Fe3Co3Si2", "space_group": "R3m", "property": "thermal expansion", "method": {"name": "the quasi-harmonic approximation to first order (Grüneisen's relation), by finite displacements in r²SCAN", "program": "The DFT code for the forces and stresses, with our own scripts for the phonons and their sums", "known_error": "In our test of r²SCAN on 24 metals, mostly elements, the mean coefficient near 300 K was typically 10% from the measured one, and nine in ten were within 27%, while along an axis r²SCAN and PBEsol differed by up to 7 × 10⁻⁶/K in seven metals, and by 17 in a layered one."}, "notes": ["The phonons are frozen waves at one special wavevector, in a supercell of 16 atoms, with the crystal pulled and pushed by up to 0.8%.", "The modes and the stiffness are kept as at 0 K, so above 300 K a real crystal's coefficient usually rises further than these do.", "The full quasi-harmonic approximation, which lets the crystal soften as it swells and here, as a simplification, takes each frequency as a straight line in the strain, is no surer than the first order.", "In our test, a finer set of wavevectors typically moved the Grüneisen parameter of a group of modes by under 0.1, but by up to 0.4, and its mean frequency by up to 6%.", "The listed modes are at the volume of 0 K, and their Grüneisen parameters are for pressure from all sides. A single mode's is less sure than a group's, above all at a low frequency.", "In a metal the axes are much less sure than their mean.", "Left out are defects, melting and other changes of phase, and any anharmonicity beyond the modes' shift with strain.", "The spins are held in their order of 0 K at every temperature, so the change of volume as that order is lost, as in Invar, is left out too, as is their heat capacity.", "In our test the first-order coefficient in plain r²SCAN was 15% too low for Ti, and 11% for Cu.", "Heat's excitation of an ion's low-lying d or f levels isn't calculated, so where such levels are unequally filled the axes can be far off.", "In our test of r²SCAN on magnetic metals, the mean coefficient was 1% too high for Fe, 18% too high for Co, 19% too low for Ni (against values from memory), and 2.4 times the measured one for Cr, which is near its Néel point.", "A mean coefficient is over the directions, and at one temperature unless a range is named. The bulk moduli are Reuss's bound. Those at 0 and 300 K are the static lattice's at those temperatures' volumes, so they have only the softening that comes from swelling. The modes are grouped by frequency, and their Grüneisen parameters are weighted by heat capacity. Those, the thermal pressures and any compliances are at the volume of 0 K with zero-point motion, and the mean coefficient is the thermal pressure over three times the modulus there.", "Wavevectors q are in the reciprocal axes of the conventional cell.", "The remaining notes are on the crystal's structure and ground state.", "r²SCAN can give a metal moments that are too large, or that the real one lacks, and can choose the wrong order."], "values": {"mean_linear_expansion_at_300_K_1e-6_per_K": 8.4, "expansion_by_axis_at_300_K_1e-6_per_K": {"a": 8.5, "b": 8.5, "c": 8.3}, "thermal_pressure_by_axis_at_300_K_MPa_per_K": {"a": 5.9, "b": 5.9, "c": 5.8}, "compliances_at_0_K_per_TPa": {"S11 + S12": 2.01, "S13": -0.58, "S33": 2.6}, "mean_linear_expansion_by_temperature_1e-6_per_K": {"100 K": 3.4, "200 K": 7.1, "300 K": 8.4, "400 K": 9.0, "500 K": 9.3, "700 K": 9.6, "1000 K": 9.9, "1300 K": 10.1}, "mean_linear_expansion_from_300_to_1000_K_1e-6_per_K": 9.5, "fully_quasi_harmonic_expansion_at_300_K_1e-6_per_K": 8.8, "electrons_part_of_expansion_1e-6_per_K": 0.1, "mean_gruneisen_parameter_at_300_K": 1.76, "mean_frequency_by_third_of_the_modes_cm-1": {"lowest": 190, "middle": 253, "highest": 337}, "gruneisen_parameter_by_third_of_the_modes": {"lowest": 1.5, "middle": 1.7, "highest": 2.0}, "part_of_mean_expansion_by_third_of_the_modes_1e-6_per_K": {"lowest": 2.6, "middle": 2.7, "highest": 3.0}, "thermal_pressure_at_300_K_MPa_per_K": 5.9, "zero_point_swelling_percent_of_volume": 0.55, "volume_at_300_K_Å3_per_atom": 10.95, "density_at_300_K_g_per_cm3": 7.59, "static_bulk_modulus_GPa": 238, "bulk_modulus_at_0_K_GPa": 232, "bulk_modulus_at_300_K_GPa": 228, "heat_capacity_at_constant_pressure_at_300_K_J_per_K_mol_atoms": 22.3, "specific_heat_at_300_K_J_per_g_K": 0.445, "electrons_part_of_heat_capacity_J_per_K_mol_atoms": 0.1, "calculated_wavevectors": [{"at": "q = (1/2, 0, 1/2)", "modes_as_cm-1_and_gruneisen_parameter": [[168, 1.4], [170, 1.48], [171, 1.44], [174, 1.42], [204, 1.57], [208, 1.56], [211, 1.83], [213, 1.6], [216, 1.46], [226, 1.4], [246, 1.71], [254, 1.78], [260, 1.75], [264, 1.79], [274, 1.85], [280, 1.84], [286, 1.98], [294, 1.91], [342, 2.15], [346, 2.16], [348, 2.04], [354, 2.12], [357, 1.94], [367, 1.85]]}]}, "structure": {"cell": {"a": 3.943, "c": 19.337}, "sites": [["Fe", "3a", 0, 0, 0], ["Fe", "3a", 0, 0, 0.1241], ["Fe", "3a", 0, 0, 0.4988], ["Co", "3a", 0, 0, 0.373], ["Co", "3a", 0, 0, 0.6244], ["Co", "3a", 0, 0, 0.8755], ["Si", "3a", 0, 0, 0.2483], ["Si", "3a", 0, 0, 0.7504]], "relaxed_in": "r²SCAN", "starting_structure": "a calculated one from the Materials Project"}, "ground_state": {"method": "r²SCAN", "program": "dft", "energy_above_hull_meV_per_atom": 0, "magnetic_order": "ferromagnetic"}, "notes_on_the_results": {"notes": ["The wavevectors were chosen by the learned potential PET-OMat, which gives 8.4 × 10⁻⁶/K for the mean coefficient at 300 K, on a structure that the potential relaxed and DFT didn't. In our tests such a set typically missed a denser one's mean coefficient by 1%, and one time in ten by 4%, and an axis by three times as much.", "No mode at these wavevectors has a negative Grüneisen parameter.", "In DFT the crystal has no imaginary mode at the wavevectors that were calculated for these numbers, near the volume that zero-point motion gives it. The electrons are smeared by 0.25 eV, which can hide an instability that comes from states near the Fermi level. The crystal is stable throughout the zone in the learned potential PET-OMat, on a structure that the potential relaxed and DFT didn't.", "A separate calculation of its harmonic spectrum, by frozen waves, found no imaginary mode at its own wavevectors."]}, "run_times": {"this_property": ["The learned potential PET-OMat, relaxation, and quasi-harmonic phonons in supercells (8-atom unit cell): 88 s on 4 vCPUs (AMD EPYC).", "r²SCAN single point, 88 runs (spin-polarised): from 16 s (8 atoms, 1,323 k-points) to 1.9 min (16 atoms, 168 k-points) on 16 vCPUs, summing to 79 min.", "Together these used 21 vCPU-hours."]}}